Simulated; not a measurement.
{"formula": "TiMoRh6", "space_group": "P4/mmm", "property": "optical response and colour of a metal", "method": {"name": "r²SCAN", "program": "dft", "known_error": "In our tests on 21 metals, its reflectance near 633 nm missed the measured one by 4 percentage points in the median, but by 19 to 28 in copper, TiN and AuAl₂, and in an earlier test by 38 in VN."}, "notes": ["The spectrum is that of independent particles, without local fields or spin–orbit coupling. The free electrons' damping isn't calculated, but taken as 0.1 eV. The transitions between bands are smeared by 0.1 eV, and their lifetimes, which would smooth peaks and dips, are left out.", "A reflectance is a flat surface's at normal incidence, and the colour is that of its mirror reflection in daylight. They and ε are means over polarisations. The film is free-standing and has that mean ε, and the sunlight is AM1.5G. The sphere is far smaller than the wavelength, and a value for a range is a mean over photon energy.", "The lowest plasmon is taken as the first energy at which ε₁ rises through zero with an ε₂ under 2, or under 5 if that zero is sharp. The strongest peak of energy loss can lie far higher. Over 8 eV ε₁ often grazes zero, so the plasmon can be many eV wide, and another zero could have counted. Its energy hasn't been tested against measurement."], "values": {"unscreened_plasma_energy_of_free_electrons_eV": 5.53, "polarisation_of_plasmon_and_onset": "none, as they are those of the mean ε", "lowest_plasmon_eV": 9.61, "interband_onset_eV": null, "reflectance_percent": {"450 nm": 73, "550 nm": 70, "633 nm": 69, "650 nm": 69}, "permittivity_at_633_nm": {"ε1": -2.8, "ε2": 54}, "interband_ε2": {"0.5 eV": 28, "0.75 eV": 43, "1 eV": 69, "1.25 eV": 66, "1.5 eV": 62, "2 eV": 53, "3 eV": 28, "5 eV": 6.6}, "plasmonic_quality_−ε1/ε2_at_633_nm": 0.05, "colour_CIELAB": {"L*": 87, "a*": 0, "b*": -2, "C*": 2}, "sunlight_absorbed_by_an_opaque_piece_percent": 30, "daylight_through_a_10_nm_film_percent": 6, "width_of_hyperbolic_range_eV": 0.0, "absorption_of_a_small_sphere_in_water_um2_per_um3": {"400 to 700 nm": 5.7, "700 to 1350 nm": 2.1}, "mean_interband_ε2_from_800_to_2500_nm": 56}, "structure": {"cell": {"a": 5.404, "c": 3.828}, "sites": [["Ti", "1a", 0, 0, 0], ["Mo", "1c", 0.5, 0.5, 0], ["Rh", "2f", 0, 0.5, 0], ["Rh", "4k", 0.252, 0.252, 0.5]], "relaxed_in": "r²SCAN", "starting_structure": "a calculated one from the Alexandria database"}, "ground_state": {"method": "r²SCAN", "program": "dft", "energy_above_hull_meV_per_atom": 0, "magnetic_order": "none"}, "notes_on_the_results": {"notes": ["The mean ε₁ first rises through zero at 0.63 eV, but with an ε₂ of 43 that is too damped to count as a plasmon. The lowest zero that is sharp, or has little loss, is the plasmon at 9.61 eV.", "Up to 8 eV, the mean ε₂ of the transitions between bands has a local peak of 72 at 1.1 eV. It is already over 1 at 0.3 eV, the lowest energy that is looked at, so no onset is given. A clear window, in which it stays under 1 just above the plasmon, is looked for only where the plasmon lies under 5 eV.", "The absorption of a small sphere of it in water has no strong, clear peak between 0.5 and 5 eV, but rises to 46 μm² per μm³ by 5 eV. The sphere's plasmon needs ε₁ near −3.5 and a small ε₂.", "From 2.07 eV to 2.16 eV, ε₁ is negative for one polarisation and positive for another. But to count as hyperbolic it has to be larger in size than ε₂ in both, and no such range is 0.05 eV wide. Within that stretch it comes nearest at 2.12 eV, where ε is −6.3 + 51i across c and 0.52 + 53i along c."]}, "run_times": {"this_property": ["r²SCAN single point with independent-particle optics (8 atoms, 504 k-points, 252-point k-mesh for the optics, 142 bands, k·p interpolation between the k-points): 94 s on 4 vCPUs (AMD EPYC)."]}}